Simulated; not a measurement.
{"formula": "Cu3CoF8", "space_group": "P1", "property": "infrared spectrum", "method": {"name": "r²SCAN+U (U = 2.3 eV on Co), from the harmonic vibrations at Γ and the Born charges, with those charges from Berry phases, and with the electronic permittivity in HSE06", "program": "dft", "known_error": "In our tests of r²SCAN on 200 measured infrared and Raman lines of 41 crystals, half of the frequencies were within 1.6% and nine in ten within 7%, soft ones worst, but no intensity was compared with a measurement; none of those tests was on a magnet."}, "notes": ["In our tests HSE06's electronic permittivity was 5% below the measured one in MnO, and 7 to 25% below PBEsol+U's in four oxides.", "By symmetry, the optical modes are 33A, seen in both Raman and infrared spectra.", "Only a few kinds of bond are examined in naming a mode's motion, so it may also stretch others.", "The lines are at their harmonic, transverse frequencies. Stability away from Γ wasn't calculated. Intensities are areas, averaged over directions and for a mole of the formula as it's written. A relative one has the largest as 100. Only the main shares of the kinetic energy are given.", "The remaining notes are on the crystal's structure and ground state.", "r²SCAN+U can choose the wrong magnetic order, or give one to a crystal that really has none.", "With a U, an order of the d orbitals can distort a crystal far more than it really does."], "caution": "Some of these results are doubtful; see the notes after them.", "structure": {"cell": {"a": 3.916, "b": 6.518, "c": 6.606, "alpha": 71.36, "beta": 89.51, "gamma": 78.87}, "sites": [["Cu", "1a", 0, 0, 0], ["Cu", "1a", 0.061, 0.8112, 0.5921], ["Cu", "1a", 0.3769, 0.4096, 0.0059], ["Co", "1a", 0.4433, 0.2155, 0.5973], ["F", "1a", 0.0574, 0.8351, 0.31], ["F", "1a", 0.0843, 0.746, 0.9046], ["F", "1a", 0.3471, 0.4775, 0.7064], ["F", "1a", 0.3845, 0.3713, 0.2899], ["F", "1a", 0.4858, 0.0516, 0.9376], ["F", "1a", 0.5456, 0.8961, 0.5792], ["F", "1a", 0.9001, 0.2917, 0.0245], ["F", "1a", 0.9556, 0.1669, 0.6333]], "relaxed_in": "r²SCAN+U (U = 2.3 eV on Co)", "starting_structure": "a calculated one from the Alexandria database"}, "values": {"infrared_active_lines": 33, "strongest_line_cm-1": 601, "its_intensity_km_per_mol": 257, "total_intensity_km_per_mol": 2742, "highest_polar_longitudinal_frequency_cm-1": 651, "lines": [{"frequency_cm-1": 67, "symmetry": "A", "relative_intensity": 1, "raman_active": true, "kinetic_energy": "Cu 64%, F 35%"}, {"frequency_cm-1": 84, "symmetry": "A", "relative_intensity": 3, "raman_active": true, "kinetic_energy": "F 59%, Cu 39%"}, {"frequency_cm-1": 108, "symmetry": "A", "relative_intensity": 3, "raman_active": true, "kinetic_energy": "F 48%, Cu 39%"}, {"frequency_cm-1": 112, "symmetry": "A", "relative_intensity": 4, "raman_active": true, "kinetic_energy": "Cu 59%, F 35%"}, {"frequency_cm-1": 120, "symmetry": "A", "relative_intensity": 3, "raman_active": true, "kinetic_energy": "F 59%, Cu 32%"}, {"frequency_cm-1": 131, "symmetry": "A", "relative_intensity": 5, "raman_active": true, "kinetic_energy": "Co 36%, F 35%, Cu 29%"}, {"frequency_cm-1": 135, "symmetry": "A", "relative_intensity": 11, "raman_active": true, "kinetic_energy": "Cu 43%, F 41%, Co 16%"}, {"frequency_cm-1": 143, "symmetry": "A", "relative_intensity": 5, "raman_active": true, "kinetic_energy": "F 71%, Co 15%"}, {"frequency_cm-1": 145, "symmetry": "A", "relative_intensity": 61, "raman_active": true, "kinetic_energy": "F 61%, Cu 32%"}, {"frequency_cm-1": 157, "symmetry": "A", "relative_intensity": 18, "raman_active": true, "kinetic_energy": "F 53%, Cu 44%"}, {"frequency_cm-1": 180, "symmetry": "A", "relative_intensity": 3, "raman_active": true, "kinetic_energy": "F 50%, Cu 36%"}, {"frequency_cm-1": 186, "symmetry": "A", "relative_intensity": 4, "raman_active": true, "kinetic_energy": "F 88%"}, {"frequency_cm-1": 196, "symmetry": "A", "relative_intensity": 22, "raman_active": true, "kinetic_energy": "F 82%"}, {"frequency_cm-1": 198, "symmetry": "A", "relative_intensity": 9, "raman_active": true, "kinetic_energy": "F 91%"}, {"frequency_cm-1": 205, "symmetry": "A", "relative_intensity": 10, "raman_active": true, "kinetic_energy": "F 78%, Cu 15%"}, {"frequency_cm-1": 214, "symmetry": "A", "relative_intensity": 29, "raman_active": true, "kinetic_energy": "F 87%"}, {"frequency_cm-1": 220, "symmetry": "A", "relative_intensity": 34, "raman_active": true, "kinetic_energy": "F 77%, Cu 22%"}, {"frequency_cm-1": 251, "symmetry": "A", "relative_intensity": 63, "raman_active": true, "kinetic_energy": "F 63%, Cu 22%"}, {"frequency_cm-1": 253, "symmetry": "A", "relative_intensity": 24, "raman_active": true, "kinetic_energy": "F 84%"}, {"frequency_cm-1": 280, "symmetry": "A", "relative_intensity": 12, "raman_active": true, "kinetic_energy": "F 42%, Cu 35%, Co 23%"}, {"frequency_cm-1": 294, "symmetry": "A", "relative_intensity": 33, "raman_active": true, "kinetic_energy": "F 69%, Co 21%"}, {"frequency_cm-1": 314, "symmetry": "A", "relative_intensity": 67, "raman_active": true, "kinetic_energy": "F 77%, Cu 19%", "motion": "stretches Cu–F"}, {"frequency_cm-1": 324, "symmetry": "A", "relative_intensity": 24, "raman_active": true, "kinetic_energy": "F 47%, Cu 28%, Co 24%"}, {"frequency_cm-1": 345, "symmetry": "A", "relative_intensity": 43, "raman_active": true, "kinetic_energy": "F 81%, Cu 18%", "motion": "stretches Cu–F"}, {"frequency_cm-1": 366, "symmetry": "A", "relative_intensity": 46, "raman_active": true, "kinetic_energy": "F 87%", "motion": "stretches Cu–F"}, {"frequency_cm-1": 388, "symmetry": "A", "relative_intensity": 90, "raman_active": true, "kinetic_energy": "F 83%, Cu 17%", "motion": "stretches Cu–F"}, {"frequency_cm-1": 393, "symmetry": "A", "relative_intensity": 59, "raman_active": true, "kinetic_energy": "F 93%", "motion": "stretches Cu–F"}, {"frequency_cm-1": 422, "symmetry": "A", "relative_intensity": 78, "raman_active": true, "kinetic_energy": "F 88%", "motion": "stretches Cu–F"}, {"frequency_cm-1": 436, "symmetry": "A", "relative_intensity": 90, "raman_active": true, "kinetic_energy": "F 82%, Cu 17%", "motion": "stretches Cu–F"}, {"frequency_cm-1": 474, "symmetry": "A", "relative_intensity": 17, "raman_active": true, "kinetic_energy": "F 88%", "motion": "stretches Cu–F"}, {"frequency_cm-1": 506, "symmetry": "A", "relative_intensity": 45, "raman_active": true, "kinetic_energy": "F 83%, Co 17%"}, {"frequency_cm-1": 563, "symmetry": "A", "relative_intensity": 54, "raman_active": true, "kinetic_energy": "F 84%, Cu 16%", "motion": "stretches Cu–F"}, {"frequency_cm-1": 601, "symmetry": "A", "relative_intensity": 100, "raman_active": true, "kinetic_energy": "F 84%", "motion": "stretches Cu–F"}]}, "ground_state": {"method": "r²SCAN+U", "program": "dft", "energy_above_hull_meV_per_atom": 90, "magnetic_order": "antiferromagnetic"}, "notes_on_the_results": {"notes": ["The second strongest line, at 388 cm⁻¹, is 90% as strong as the strongest, so a small error could make them change places.", "The Born charges, as means over directions and each element's atoms, are 2.21 for Cu, 2.25 for Co and −1.11 for F. A line's dipole needn't follow from the mean Born charges, since their principal values run from −1.83 to −0.46 for F.", "The remaining notes are on the crystal's structure and ground state.", "The crystal's relaxation began in space group Cm with 12 atoms in the primitive cell, and didn't keep that symmetry.", "The crystal has moments on Cu, which has no U, and in our tests on such compounds the gap in r²SCAN+U was typically a third of HSE06's."]}, "run_times": {"this_property": ["r²SCAN+U finite-difference Γ-point phonons with their ground state (24 atoms, 80 k-points, spin-polarised): 34 min on 16 vCPUs (AMD EPYC).", "r²SCAN+U single point with Berry-phase polarisation, 73 runs (24 atoms, 150 k-points, spin-polarised): 53 s to 4.4 min each on 16 vCPUs, summing to 2.3 h.", "HSE06 single point (24 atoms, 36 k-points, spin-polarised): 24 min on 16 vCPUs (AMD EPYC).", "HSE06 DFPT permittivity and Born charges with their ground state (24 atoms, 36 k-points, further k-points of its own for the field's response, spin-polarised): 43 min on 32 vCPUs (Intel Xeon).", "Together these used 75 vCPU-hours."]}}